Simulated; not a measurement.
{"formula": "BeSnP2", "space_group": "I-42d", "property": "effective masses", "method": {"name": "r²SCAN without spin–orbit coupling or phonons, as the bare bands' conductivity masses, averaged over each edge's carriers at 300 K", "program": "The DFT code and BoltzTraP2 26.3.1", "known_error": "In our tests against HSE06 with spin–orbit coupling, r²SCAN's mean masses were 8% off for the electrons of 12 semiconductors and 13% off for the holes of nine, which were mostly too light."}, "notes": ["A carrier's mass is the harmonic mean over directions.", "The distance to the next band is the least at one k-point, among the states within 0.1 eV of the edge.", "Spin–orbit coupling on its heavy atoms can change the masses markedly.", "Spin–orbit coupling splits a degenerate valence top, and can make the holes' density-of-states mass lighter.", "Coordinates of k are in the reciprocal axes of the conventional cell.", "The remaining notes are on the crystal's structure and ground state.", "The gap in r²SCAN is typically 20 to 30% too narrow, by our tests."], "structure": {"cell": {"a": 5.407, "c": 10.874}, "sites": [["Be", "4a", 0, 0, 0], ["Sn", "4b", 0, 0, 0.5], ["P", "8d", 0.1987, 0.25, 0.125]], "relaxed_in": "r²SCAN", "starting_structure": "a calculated one from the Materials Project"}, "values": {"electron_mass_mₑ": 0.35, "electron_masses_by_direction_mₑ": {"in the ab plane": 0.25, "along c": 1.9}, "electron_density_of_states_mass_mₑ": 0.79, "effective_density_of_conduction_states_at_300_K_per_cm3": 1.8e+19, "conduction_bottom_at": "near k = (0, 0, 0.59)", "distance_to_the_next_conduction_band_eV": 0.12, "hole_mass_mₑ": 0.36, "hole_masses_by_direction_mₑ": {"in the ab plane": 0.34, "along c": 0.41}, "hole_density_of_states_mass_mₑ": 0.87, "effective_density_of_valence_states_at_300_K_per_cm3": 2.1e+19, "valence_top_at": "Γ", "distance_to_the_next_valence_band_eV": 0.0}, "ground_state": {"method": "r²SCAN", "program": "dft", "energy_above_hull_meV_per_atom": 5, "magnetic_order": "none"}, "notes_on_the_results": {"notes": ["Two bands meet at the valence top."]}, "run_times": {"this_property": ["r²SCAN single point with band energies, 3 runs (8 atoms, 75 k-points): from 3 s (bands at 1 k-point) to 40 s (bands at 175 k-points) on 4 vCPUs, summing to 47 s.", "r²SCAN single point with band energies, 4 runs (8 atoms, 75 k-points): from 5 s (bands at 320 k-points) to 12 s (bands at 245 k-points) on 16 vCPUs (AMD EPYC), summing to 29 s.", "BoltzTraP2, band interpolation and Boltzmann transport (8 atoms, 7 bands, 690 irreducible k-points): 32 s on 4 vCPUs (AMD EPYC).", "Together these used 13 vCPU-minutes."]}}